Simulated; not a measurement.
{"material": "amorphous Hf₅₄Ta₄₆ oxide", "family": "amorphous high-κ oxides", "design": {"base": "Ta", "second": "Hf", "second_percent": 54, "third": null, "third_percent": 0, "fourth": null, "fourth_percent": 0, "nitrogen": 0}, "nominal_atomic_percent": {"Hf": 16.72, "O": 69.04, "Ta": 14.24}, "method": "One cell of this glass, which learned potentials quenched from the melt and DFT then relaxed. One cell's values scatter about the glass's. Springs kept the hot anions from pairing. So fast a quench leaves more disorder than a real glass has, and the composition may really crystallise or unmix. VASP then calculated the cells in r²SCAN+rVV10 at one k-point, without spin. A cell counts as relaxed if no force is over 0.15 eV/Å. A learned potential proposes how the ions follow a strain or a field, and directions in which it slides are pinned. That can leave one cell's modulus a fifth too high. The moduli are Voigt's averages, an upper bound. Neighbours are counted within 1.32 times the cation's usual distance to its three nearest anions, and their means are over the cations. The mean bond length averages each kind of bond's median. The formation energy is from the elements' crystals and molecules, whose runs had their own cutoff and k-meshes, with no correction. The electrons' responses are plain r²SCAN's. The spectrum is of independent electrons on a finer mesh, with the empty bands raised by HSE06's shift. Tauc's line is fitted where α is 30,000 to 200,000 per cm, and no gap is given where it ends well below the cells' lowest transitions. The index is at 633 nm, from ε∞ in a finite field, with that spectrum's dispersion.", "check_against_measurements": {"summary": "Against measurements on dense films and bulk glasses of oxides and oxynitrides, this method's mean error, and its root-mean-square error in a change, were: density 1% low and 5% (45 cases); Young's modulus 18% low and 21% (29 cases); index 1% high and 3% (34 cases); dielectric constant κ 3% low and 37% (76 cases); Tauc gap 13% low and 23% (31 cases, and 1 with no value). Over amorphous materials of all sorts, they were 1% high and 2% for 50 bond lengths, and 1% high and 13% for 53 coordination numbers. No formation energy or thermal conductivity was compared.", "properties": {"density": {"bar": "met", "least_change_taken_as_resolved": "12%"}, "Young's modulus": {"bar": "missed, with an error in a change of 21% (23% among films), against a bar of 11% and 64% for predicting no change", "least_change_taken_as_resolved": "26%"}, "refractive index": {"bar": "missed, with an error in a change of 4.1% among films, against a bar of 3.5% and 19% for predicting no change", "least_change_taken_as_resolved": "7%"}, "dielectric constant κ": {"bar": "missed, with an error in a change of 37% (45% among films), against a bar of 15% and 90% for predicting no change", "least_change_taken_as_resolved": "57%"}, "Tauc gap": {"bar": "missed, with an error in a change of 23%, against a bar of 9% and 39% for predicting no change", "least_change_taken_as_resolved": "26%"}, "mean bond length": {"bar": "missed, with an error in a change of 2.7% among films, against a bar of 2% and 22% for predicting no change", "least_change_taken_as_resolved": "4%"}, "mean coordination number": {"bar": "missed, with an error in a change of 13% (15% among films), against a bar of 10% and 69% for predicting no change", "least_change_taken_as_resolved": "17%"}}}, "atoms_in_the_cell": {"Hf": 16, "O": 67, "Ta": 14}, "density_g_per_cm3": 8.874, "youngs_modulus_gpa": 135.104, "mean_coordination": 6.533, "mean_bond_length_angstrom": 2.068, "formation_energy_ev_per_atom": -3.398, "static_dielectric_constant": 17.989, "refractive_index": 2.126, "tauc_gap_ev": 4.762, "bulk_modulus_gpa": 118.55, "shear_modulus_gpa": 51.564, "electronic_dielectric_constant": 4.365, "hse06_gap_between_levels_at_gamma_ev": 4.696, "failures": [], "structure_from_the_learned_potential": {"cubic_cell_side_angstrom": 10.875, "positions_angstrom": {"Hf": [[8.172, 8.083, 5.718], [5.004, 10.381, 2.665], [1.042, 10.542, 1.475], [2.001, 4.597, 6.849], [10.702, 4.35, 9.989], [5.813, 2.376, 0.781], [5.094, 9.245, 5.901], [6.227, 5.526, 4.832], [5.237, 5.485, 1.619], [10.198, 8.486, 10.331], [0.69, 2.569, 4.247], [4.388, 7.216, 8.978], [3.587, 1.677, 6.622], [9.85, 5.553, 6.46], [3.101, 3.784, 10.115], [7.47, 7.704, 1.621]], "O": [[4.829, 2.487, 9.823], [3.003, 6.288, 7.757], [3.615, 3.438, 7.778], [2.685, 0.289, 5.499], [5.001, 0.17, 6.905], [1.957, 2.241, 10.546], [2.993, 0.776, 8.467], [4.41, 9.113, 9.829], [0.999, 6.582, 2.703], [4.987, 2.331, 5.269], [0.806, 8.563, 8.575], [10.41, 2.139, 9.772], [0.452, 0.756, 7.594], [6.822, 4.025, 1.532], [8.419, 7.213, 10.432], [8.622, 9.854, 10.418], [6.016, 6.817, 0.428], [6.049, 1.48, 2.683], [1.55, 8.734, 5.596], [6.326, 2.295, 7.65], [2.22, 2.858, 5.695], [7.071, 4.59, 9.218], [0.687, 6.294, 7.127], [0.109, 4.099, 5.802], [9.578, 9.595, 6.132], [1.6, 4.782, 0.324], [7.213, 3.6, 4.123], [4.734, 0.551, 0.823], [0.025, 6.481, 10.419], [2.92, 10.086, 2.354], [4.545, 5.165, 9.484], [0.06, 10.523, 10.151], [2.363, 10.734, 10.713], [4.251, 3.79, 1.014], [1.355, 4.044, 8.697], [3.746, 8.535, 7.306], [8.652, 0.653, 8.306], [6.303, 7.127, 8.379], [9.498, 8.303, 1.474], [6.085, 0.128, 9.371], [0.97, 8.576, 0.724], [1.858, 3.851, 3.128], [1.345, 0.841, 3.261], [7.609, 1.746, 0.143], [2.878, 7.122, 10.299], [7.008, 9.517, 6.813], [8.076, 5.861, 5.528], [10.167, 7.137, 5.041], [4.513, 5.061, 3.671], [8.384, 8.324, 3.692], [8.854, 7.262, 7.551], [10.103, 0.681, 1.372], [9.164, 6.007, 2.573], [6.123, 7.544, 5.385], [9.441, 4.054, 0.667], [3.92, 9.109, 4.244], [6.261, 9.202, 1.871], [9.468, 4.972, 8.456], [9.891, 3.256, 3.264], [10.335, 1.285, 5.111], [5.65, 4.85, 6.66], [5.919, 10.677, 4.465], [0.473, 9.295, 3.225], [2.426, 5.873, 5.224], [3.334, 6.38, 1.834], [6.611, 6.33, 2.91], [7.815, 1.118, 5.868]], "Ta": [[9.146, 0.775, 10.636], [6.808, 0.411, 7.717], [2.137, 9.971, 4.216], [8.664, 4.248, 2.327], [1.656, 6.718, 0.678], [9.719, 0.459, 6.605], [1.818, 7.839, 7.239], [7.876, 6.32, 8.922], [5.577, 3.908, 8.267], [1.195, 0.965, 9.381], [4.182, 0.011, 9.94], [10.217, 7.687, 3.227], [2.607, 5.459, 3.456], [6.551, 1.816, 4.534]]}}, "structure_relaxed_by_dft": {"cubic_cell_side_angstrom": 10.653, "positions_angstrom": {"Hf": [[8.045, 8.048, 6.03], [5.051, 9.962, 2.142], [1.292, 10.563, 1.075], [1.553, 3.871, 6.746], [10.248, 4.554, 9.519], [5.74, 2.043, 0.347], [4.85, 9.094, 5.82], [6.15, 5.351, 5.152], [5.444, 4.984, 1.904], [9.869, 8.671, 9.018], [0.758, 2.258, 3.856], [3.7, 7.001, 8.792], [3.858, 1.692, 6.119], [9.467, 5.006, 5.656], [2.737, 3.764, 0.241], [7.802, 7.345, 1.835]], "O": [[4.036, 2.351, 9.627], [2.274, 5.888, 7.672], [3.465, 3.437, 7.164], [3.0, 10.568, 5.324], [4.674, 10.6, 7.276], [1.648, 2.017, 0.379], [2.702, 1.084, 7.858], [4.136, 8.951, 9.217], [1.452, 6.685, 2.593], [5.262, 3.172, 4.769], [0.864, 8.289, 7.759], [10.036, 2.526, 9.657], [0.43, 2.093, 7.248], [6.823, 3.366, 2.42], [8.327, 7.675, 10.563], [8.389, 9.902, 9.58], [6.48, 6.131, 0.604], [5.94, 1.001, 2.745], [1.647, 8.158, 4.719], [5.668, 2.351, 7.21], [2.314, 2.553, 5.181], [6.261, 3.576, 9.758], [10.471, 4.878, 7.428], [0.031, 3.516, 5.241], [9.399, 9.557, 6.683], [1.044, 4.985, 0.363], [7.786, 3.847, 4.743], [4.626, 0.293, 0.462], [10.484, 6.661, 9.65], [2.963, 9.442, 1.913], [3.878, 4.993, 9.542], [10.554, 0.148, 8.592], [2.191, 10.63, 9.916], [4.476, 3.259, 1.35], [1.565, 3.555, 8.951], [3.456, 7.921, 6.743], [8.33, 1.351, 8.024], [5.688, 6.854, 8.734], [9.881, 7.297, 1.834], [6.041, 0.682, 9.149], [0.462, 8.837, 0.087], [1.896, 3.725, 2.755], [1.868, 0.791, 2.926], [7.651, 1.616, 0.596], [2.582, 7.228, 10.431], [6.758, 9.501, 6.645], [7.831, 6.032, 6.06], [10.324, 6.982, 5.63], [4.528, 5.476, 3.78], [8.661, 8.144, 3.957], [8.372, 7.576, 8.033], [10.103, 0.494, 0.778], [9.725, 5.516, 3.647], [6.03, 7.488, 5.351], [9.059, 4.739, 0.901], [4.312, 9.098, 3.866], [6.533, 8.793, 1.9], [8.317, 4.976, 8.978], [9.666, 2.689, 2.854], [10.638, 0.717, 4.957], [5.518, 4.999, 6.984], [5.639, 0.711, 5.265], [0.525, 9.303, 2.91], [1.935, 5.484, 5.161], [3.486, 5.463, 1.542], [7.084, 5.808, 3.059], [8.001, 1.303, 5.622]], "Ta": [[8.89, 0.965, 10.082], [6.648, 0.722, 7.272], [2.35, 9.722, 3.769], [8.654, 4.214, 2.592], [0.926, 6.981, 0.542], [9.758, 0.762, 6.605], [1.583, 7.204, 6.493], [7.392, 6.508, 9.407], [4.968, 3.851, 8.4], [1.217, 1.568, 9.062], [4.03, 0.119, 9.158], [10.491, 7.625, 3.638], [2.608, 5.319, 3.316], [6.653, 2.111, 4.219]]}}, "run_times": ["melt and quench on the learned potential PET-MAD-S 1.6, 5 runs (97 to 100 atoms): 3,500 to 10,073 s each on 4 vCPUs (AMD EPYC, Intel Xeon).", "r²SCAN+rVV10 relaxation in VASP, 6 runs (97 to 100 atoms): 638 to 3,005 s each on 16 vCPUs (AMD EPYC, Intel Xeon).", "r²SCAN response to a field in VASP, 4 runs (97 to 100 atoms): 885 to 4,240 s each on 16 vCPUs (AMD EPYC, Intel Xeon).", "r²SCAN+rVV10 force constants in VASP, 4 runs (97 to 100 atoms): 803 to 1,033 s each on 16 vCPUs (AMD EPYC).", "r²SCAN+rVV10 elastic constants in VASP, 6 runs (97 to 100 atoms): 777 to 1,349 s each on 16 vCPUs (AMD EPYC, Intel Xeon).", "HSE06 levels in VASP, 4 runs (97 to 100 atoms): 179 to 329 s each on 16 vCPUs (AMD EPYC, Intel Xeon).", "r²SCAN optical spectrum in VASP, 4 runs (97 to 100 atoms): 544 to 619 s each on 16 vCPUs (Intel Xeon).", "melt and quench on the learned potential PET-MAD-S 1.6 (with VASP's single points, to correct its pressure) (97 atoms): 5,157 s on 4 vCPUs (AMD EPYC)."]}